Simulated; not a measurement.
{"formula": "ZrO2", "space_group": "Fm-3m", "property": "Seebeck coefficient against doping and temperature", "of": {"carriers": "electrons"}, "method": {"name": "Boltzmann equation at a constant relaxation time, on HSE06's bands with spin–orbit coupling, as our own script fitted them to its levels and r²SCAN's", "program": "The DFT code and BoltzTraP2 26.3.1"}, "notes": ["BoltzTraP2 interpolated the bands from 237 k-points that symmetry leaves distinct, and misses further points near the edges by about 1 meV.", "Each mass is that of one parabolic band with as many electrons and the same conductivity or Seebeck coefficient.", "While one sign of carrier conducts, the coefficient depends on how the relaxation time changes with energy, and not on its length. The second set of values has scattering in proportion to the density of states, which in doped crystals missed measurements by more, nearly always falling short, and sometimes had the wrong sign.", "Doping only moves the Fermi level in the static crystal's bands, which is crude at 10²¹ per cm³. Phonon drag and polarons are left out, and whether the crystal can be so doped or so heated isn't calculated.", "The remaining notes are on the crystal's structure and ground state.", "A real form can lie above another if it is made at high pressure or temperature. DFT can also misrank two forms, as r²SCAN puts rutile above anatase, and hcp Co above bcc.", "The gap in r²SCAN is typically 20 to 30% too narrow, by our tests."], "caution": "Some of these results are doubtful; see the notes after them.", "values": {"net_doping_per_cm3": [1e+18, 1e+19, 1e+20, 1e+21], "seebeck_coefficient_microvolt_per_K": {"300 K": [-553, -356, -169, -50], "600 K": [-645, -447, -254, -103], "900 K": [-717, -519, -325, -165]}, "seebeck_coefficient_with_scattering_by_density_of_states_microvolt_per_K": {"300 K": [-503, -307, -127, -22], "600 K": [-588, -391, -198, -45], "900 K": [-642, -443, -248, -75]}, "conductivity_over_relaxation_time_1e18_per_ohm_m_s": {"300 K": [0.03, 0.3, 2.9, 24], "600 K": [0.027, 0.27, 2.6, 22], "900 K": [0.023, 0.23, 2.3, 20]}, "fermi_level_above_the_conduction_band_bottom_eV": {"300 K": [-0.1, -0.04, 0.03, 0.2], "600 K": [-0.26, -0.14, -0.01, 0.19], "900 K": [-0.45, -0.27, -0.08, 0.14]}, "conductivity_mass_in_electron_masses": {"300 K": [0.95, 0.95, 0.97, 1.2], "600 K": [1.0, 1.0, 1.1, 1.3], "900 K": [1.2, 1.2, 1.2, 1.4]}, "seebeck_mass_in_electron_masses": {"300 K": [1.6, 1.6, 1.6, 1.7], "600 K": [1.6, 1.6, 1.6, 1.9], "900 K": [1.9, 1.9, 1.9, 2.3]}, "highest_power_factor_over_relaxation_time_1e10_W_per_m_K2_s": {"300 K": 8.4, "600 K": 24, "900 K": 54}, "doping_at_that_power_factor_per_cm3": {"300 K": 1e+20, "600 K": 1e+21, "900 K": 1e+21}, "seebeck_coefficient_at_that_power_factor_microvolt_per_K": {"300 K": -147, "600 K": -103, "900 K": -165}, "gap_of_these_bands_eV": 4.98}, "structure": {"cell": {"a": 5.089}, "sites": [["Zr", "4a", 0, 0, 0], ["O", "8c", 0.25, 0.25, 0.25]], "relaxed_in": "r²SCAN", "starting_structure": "a measured one from the Crystallography Open Database"}, "ground_state": {"method": "r²SCAN", "program": "dft", "energy_above_hull_meV_per_atom": 56, "magnetic_order": "none"}, "notes_on_the_results": {"notes": ["The bands are r²SCAN's, corrected by a fit to HSE06's own levels at 64 k-points. Near the edges the fit misses a point that is left out of it by about 1 meV, on average.", "The bands have a gap of 4.98 eV, against a gap of 3.89 eV in r²SCAN with spin–orbit coupling.", "Within 0.3 eV of their bottom, the conduction bands have minima at Γ (one valley, shared by 2 bands).", "The highest power factor is sought among the dopings of 10¹⁷ to 10²¹ per cm³ that give the coefficient the carriers' own sign, and leave the Fermi level within 0.5 eV of the gap. At 600 and 900 K it is still rising at one of those limits.", "The remaining notes are on the crystal's structure and ground state.", "The crystal lies 56 meV per atom above another structure of this formula, a measured one (COD 2300296) in space group P2_1/c."], "on_the_method": {"known_error": "In our only tests with gaps over 1 eV in r²SCAN, on three oxides and TiCoSb, whose gaps reach 2.2 eV, it fell short of all 14 measured coefficients, typically by a third."}}, "run_times": {"this_property": ["r²SCAN+SOC single point with band energies, 5 runs (3 atoms, 7×7×7 k-mesh): from 6 s (bands at 56 k-points) to 8 s (bands at 118 k-points) on 4 vCPUs (AMD EPYC), summing to 33 s.", "Gaussian-process model of a hybrid's correction to the bands, 3 runs: 1 s each on 4 vCPUs (AMD EPYC), summing to 3 s.", "HSE06+SOC single point with band energies, 2 runs (3 atoms, 6×6×6 k-mesh, light settings): 11 s (bands at 28 k-points) and 15 s (bands at 20 k-points) on 16 vCPUs (AMD EPYC).", "BoltzTraP2, band interpolation and Boltzmann transport (3 atoms, 5 bands, 237 irreducible k-points): 10 s on 4 vCPUs (AMD EPYC).", "BoltzTraP2, band interpolation and search for valleys (3 atoms, 5 bands, 237 irreducible k-points): 6 s on 4 vCPUs (AMD EPYC).", "Together these used 10 vCPU-minutes."]}}